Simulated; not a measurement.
{"formula": "Gd3AuO6", "space_group": "P-1", "property": "lattice thermal conductivity", "of": {"temperature_K": 300}, "method": {"name": "the phonons' Boltzmann equation with three-phonon, four-phonon and isotope scattering but none by spins, and wave-like tunnelling between branches, on forces from r²SCAN", "program": "The DFT code, phono3py 4.13 and FourPhonon 1.3, with our own scripts for the force constants", "known_error": "In our test of r²SCAN near 300 K on 44 crystals that are bonded in three dimensions, it lay typically 13% above single crystals' measured values and 50% above polycrystals', and one in ten was off by a factor of 2. None of those was a metal or a magnet, or held hydrogen."}, "notes": ["The conductivity is a mean over directions, for the perfect lattice as it is at 0 K, whether or not that survives to this temperature.", "The force constants were fitted to the forces in 70 randomly displaced supercells, with Born charges found by perturbation theory with PBEsol, on the crystal as relaxed in that.", "The forces are those of the antiferromagnetic state that was calculated, at 0 K. Heat that the spins carry is left out, and so is their scattering of phonons. That scattering would lower the lattice's part, above all where the spins are disordered. In our test at 300 K, MnF₂, MnO and MnTe, and NiO and Fe₂O₃ with a U, came out at 0.7 to 1.4 times their measured conductivities, but Cr₂O₃ at 3.4 times.", "The strongest bonds set the cubic forces' share, which says little of a loosely held atom.", "The carriers' medians are weighted by the heat that each mode carries, and that of the free path needn't be the product of the other two. These medians follow whichever modes still carry the heat, so more scattering can raise them.", "Branches are counted from the lowest at each wavevector.", "The phonons' mesh has 945 wavevectors, and a listed mode's share of the heat is that of all its equivalent wavevectors together. The modes nearest Γ also stand for the longer waves that the mesh misses, so their shares, and those of the lowest frequencies, depend on the mesh.", "Tunnelling between branches is in the conductivity, and is left out of the shares of the heat and of the medians.", "An element's sites are numbered in the order in which the structure lists them.", "The heat capacity and the diffusivity too are the vibrations' alone.", "Wavevectors q are in the reciprocal axes of the conventional cell.", "The values leave out spin–orbit coupling.", "The remaining notes are on the crystal's structure and ground state.", "The gap in r²SCAN is typically 20 to 30% too narrow, by our tests.", "r²SCAN can choose the wrong magnetic order, or give one to a crystal that really has none."], "values": {"conductivity_W_per_m_K": 6.3, "conductivity_by_axis_W_per_m_K": {"a": 6.6, "b": 7.0, "c": 5.5}, "principal_conductivities_W_per_m_K": [5.1, 6.5, 7.3], "isotopically_pure_conductivity_W_per_m_K": 6.3, "conductivity_in_100_nm_grains_W_per_m_K": 3.4, "conductivity_by_axis_within_one_100_nm_grain_W_per_m_K": {"a": 3.6, "b": 3.8, "c": 3.0}, "frequency_below_which_heat_is_carried_in_100_nm_grains_cm-1": {"50%": 77, "90%": 276}, "percent_of_heat_by_the_lowest_three_branches_in_100_nm_grains": 57, "lattice_thermal_diffusivity_mm2_per_s": 2.6, "isochoric_heat_capacity_MJ_per_m3_K": 2.4, "heat_carriers": {"median_free_path_nm": 99, "median_speed_km_per_s": 2.7, "median_lifetime_ps": 30, "percent_of_heat_capacity_that_carries_half_the_heat": 0.31}, "frequency_below_which_heat_is_carried_cm-1": {"50%": 44, "90%": 143}, "percent_of_heat_by_frequency_cm-1": {"0 to 50": 62, "50 to 100": 20, "100 to 150": 10, "150 to 200": 3, "200 to 250": 0, "250 to 300": 1, "over 300": 5}, "percent_of_heat_by_branch": {"1": 13, "2": 37, "3": 26, "4": 5, "5": 2, "6": 2, "7 to 30": 15}, "modes_that_carry_the_most_heat": [{"branch": 3, "at": "q = (0, 1/9, 0)", "equivalent_wavevectors": 2, "frequency_cm-1": 39, "speed_km_per_s": 5.8, "lifetime_ps": 96, "percent_of_heat": 6.3}, {"branch": 3, "at": "q = (1/15, 0, 0)", "equivalent_wavevectors": 2, "frequency_cm-1": 30, "speed_km_per_s": 4.8, "lifetime_ps": 120, "percent_of_heat": 4.8}, {"branch": 2, "at": "q = (1/15, 0, 0)", "equivalent_wavevectors": 2, "frequency_cm-1": 18, "speed_km_per_s": 3.2, "lifetime_ps": 200, "percent_of_heat": 3.5}, {"branch": 2, "at": "q = (0, 0, 1/7)", "equivalent_wavevectors": 2, "frequency_cm-1": 20, "speed_km_per_s": 2.9, "lifetime_ps": 170, "percent_of_heat": 2.8}, {"branch": 2, "at": "q = (1/15, −1/9, 0)", "equivalent_wavevectors": 2, "frequency_cm-1": 26, "speed_km_per_s": 2.9, "lifetime_ps": 170, "percent_of_heat": 2.4}, {"branch": 3, "at": "q = (1/15, 0, −1/7)", "equivalent_wavevectors": 2, "frequency_cm-1": 45, "speed_km_per_s": 5.2, "lifetime_ps": 46, "percent_of_heat": 2.3}, {"branch": 3, "at": "q = (0, 0, 1/7)", "equivalent_wavevectors": 2, "frequency_cm-1": 31, "speed_km_per_s": 4.7, "lifetime_ps": 53, "percent_of_heat": 2.3}, {"branch": 2, "at": "q = (−1/15, 1/9, 1/7)", "equivalent_wavevectors": 2, "frequency_cm-1": 32, "speed_km_per_s": 3.0, "lifetime_ps": 130, "percent_of_heat": 1.9}], "heat_capacity_weighted_anharmonic_linewidth_percent_of_frequency": 3.5, "cubic_forces_at_classical_thermal_displacements_percent_of_harmonic": 16, "four_phonon_percent_of_heat_carrying_phonons_scattering": 8, "tunnelling_percent_of_conductivity": 5}, "structure": {"cell": {"a": 3.665, "b": 5.588, "c": 7.062, "alpha": 90.45, "beta": 102.84, "gamma": 91.15}, "sites": [["Gd", "1a", 0, 0, 0], ["Gd", "2i", 0.3898, 0.4708, 0.7346], ["Au", "1b", 0, 0, 0.5], ["O", "2i", 0.1277, 0.7955, 0.2918], ["O", "2i", 0.1587, 0.3059, 0.3876], ["O", "2i", 0.4811, 0.7438, 0.9759]], "relaxed_in": "r²SCAN", "starting_structure": "a measured one from the Crystallography Open Database"}, "ground_state": {"method": "r²SCAN", "program": "dft", "energy_above_hull_meV_per_atom": 0, "magnetic_order": "antiferromagnetic"}, "notes_on_the_results": {"notes": ["The direction of the lowest principal value lies 15° from the normal to a and b.", "The conductivity would be 14% higher without four-phonon scattering, and unchanged in the relaxation-time approximation.", "Our own correction for the longest sound waves, which phono3py's mesh samples poorly, gives 17% of the conductivity.", "The grains' walls are taken to scatter every phonon. The conductivity in grains includes 0.33 W/(m K) of tunnelling, which was calculated again with the walls' scattering added to the modes' widths. The values by axis within one grain include tunnelling.", "Tunnelling isn't calculated again for the mean values without four-phonon scattering and with one isotope of each element, but is held at 0.33 W/(m K).", "By the fitted force constants, the lowest optical mode at Γ is 73 cm⁻¹, with 70% of its kinetic energy on Gd (63% on Gd1), 17% on Au and 13% on O; and the lowest mode of the waves that double the cell, at q = (1/2, 0, 1/2), is 23 cm⁻¹, with 88% of its kinetic energy on Gd (85% on Gd1) and 12% on O. Under 40 cm⁻¹ the fit can be off by tens of cm⁻¹, and can hide a weak instability. A mode can be low because its atoms are heavy, so these shares needn't show which atom is held most loosely.", "A separate calculation of its harmonic spectrum, by frozen waves, found no imaginary mode at its own wavevectors."]}, "run_times": {"this_property": ["Drawing of randomly displaced supercells: 2 s on 4 vCPUs (Intel Xeon).", "r²SCAN single point, 74 runs (spin-polarised): from 16 s (60 atoms, 4 k-points) to 1.8 min (100 atoms, 2×2×2 k-mesh) on 16 vCPUs, summing to 53 min.", "PBEsol single point (20 atoms, 36 k-points, spin-polarised): 19 s on 4 vCPUs (AMD EPYC).", "PBEsol single point (20 atoms, 150 k-points, spin-polarised): 21 s on 16 vCPUs (AMD EPYC).", "PBEsol relaxation (20 atoms, 36 k-points, spin-polarised, 6 steps): 12 s on 16 vCPUs (AMD EPYC).", "PBEsol single point with band energies, 2 runs (20 atoms, 150 k-points, spin-polarised): 25 s (bands at 14 k-points) and 33 s (bands at 101 k-points) on 16 vCPUs (AMD EPYC).", "PBEsol DFPT permittivity and Born charges with their ground state (20 atoms, 54 k-points, further k-points of its own for the field's response, spin-polarised): 64 s on 16 vCPUs (AMD EPYC).", "phono3py and FourPhonon, phonon Boltzmann transport with three-phonon scattering and randomly sampled four-phonon processes, after a fit of force constants to given forces (10 atoms, 945 three-phonon q-points): 6.1 min on 16 vCPUs (AMD EPYC).", "Together these used 17 vCPU-hours."]}}